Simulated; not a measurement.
{"formula": "Sr3WO6", "space_group": "R-3", "property": "point defect", "of": {"defect": "Cl on O's site", "site": ["O", "18f", 0.0259, 0.1764, 0.4071]}, "method": {"name": "r²SCAN supercell at one k-point, searched from several starting structures in PBEsol, relaxed in VASP, given its energies by single points in our DFT code, corrected for its size, and set against HSE06's band edges", "program": "VASP 6.6.1 for the supercells' structures, with our DFT code for their energies, our DFT code for the band edges and the permittivity, and pydefect 0.10.1 for the correction", "known_error": "Twenty donors' levels were 0.15 eV from measured ones on average, but the seven deeper than 0.1 eV were 0.4 off and the worst 1.4; formation energies were 0.5 eV off for Schottky and Frenkel pairs, nearly all in halides, and a like calculation of neutral oxygen vacancies was 0.8 eV off. All those tests but the oxygen vacancies' had VASP's energies for the supercells, and not our DFT code's. The cells weren't relaxed again in our DFT code, which would usually change the energies only slightly. A capture's relaxation and emission peak are more sensitive to that."}, "notes": ["Only the nearest neighbours are listed, so longer bonds may be left out. In such a compound of W, HSE06's gap may be too wide as well as too narrow, and the levels' depths err with it. The edges' error also passes into the formation energies of charged states, and of those with a shallow or localised carrier.", "The remaining notes are on the crystal's structure and ground state.", "In a wide-gap oxide of Ti, V, Nb, Ta, Mo or W, the gap in r²SCAN is typically 0 to 15% below the measured edge of absorption, by our tests."], "caution": "Some of these results are doubtful; see the notes after them.", "structure": {"cell": {"a": 9.828, "c": 11.479}, "sites": [["Sr", "18f", 0.0403, 0.2696, 0.2061], ["W", "3a", 0, 0, 0], ["W", "3b", 0, 0, 0.5], ["O", "18f", 0.0256, 0.1707, 0.9013], ["O", "18f", 0.0259, 0.1764, 0.4071]], "relaxed_in": "r²SCAN", "starting_structure": "a calculated one from the Alexandria database"}, "values": {"host_band_gap_eV": 4.73, "stable_charges": [1, 0], "further_charges_may_be_stable": true, "transition_levels": [{"charges": "+1/0", "above_valence_band_eV": 3.66, "below_conduction_band_eV": 1.08, "kind": "electron localised at the defect"}], "formation_energy_with_fermi_level_at_valence_band_top_eV": {"+1": -2.23, "0": 1.43}, "formation_energy_with_fermi_level_in_mid_gap_eV": 0.14, "growth_for_these_energies": {"favours_the_defect": "most", "chemical_potentials_from_elements_at_0_K_eV": {"Cl": -3.38, "O": -3.95}, "in_equilibrium_with": ["elemental W", "solid Sr₂WO₅ from our own calculations", "solid Sr₄OCl₆ from the Materials Project"]}, "unpaired_electrons": {"+1": 0, "0": 1}, "capture_of_a_carrier": {"charge_before": 0, "captures": "hole", "zero_phonon_line_eV": 3.66, "relaxation_energy_eV": 1.05, "mean_phonon_energy_meV": 73, "huang_rhys_factor": 14.3, "classical_barrier_to_nonradiative_capture_eV": 1.63, "emission_peak_if_radiative_eV": 2.61, "emission_width_at_300_K_eV": 0.69}}, "ground_state": {"method": "r²SCAN", "program": "our DFT code", "energy_above_hull_meV_per_atom": 22, "magnetic_order": "none"}, "notes_on_the_results": {"notes": ["Charges from +1 to −1 were calculated, in a supercell of 60 atoms whose images lie 9.8 Å apart. There, at one mean-value k-point, away from Γ, VASP relaxed ten defect structures with PBEsol, and then, with r²SCAN, the best at each charge that the defect held. A relaxation stops, often at its first step in the second functional, once it is predicted to gain under 4 meV more in the first or 8 meV in the second, and that gain is counted. One that runs out of steps may have up to 50 meV left. The size correction (after Kumagai and Oba) uses a static permittivity of 11.9 to 13.5 by axis. Of two sites it is on the one that is lowest at a charge of +1, by 0.76 eV in PBEsol. Its other charges were started only there, and on another site its levels may differ.", "Aligned by the mean electrostatic potential, HSE06's valence-band top lies 0.72 eV below r²SCAN's, and its conduction-band bottom 0.42 eV above r²SCAN's, whose gap is 3.59 eV with the supercell's settings. These values leave out spin–orbit coupling, which narrows the ground state's gap by 0.06 eV. Unless it is said below, a deep level stays put while those edges move, so its depth changes by that edge's shift.", "The formation energies and levels are from single points in our DFT code with r²SCAN, at the same k-point, on the structures that VASP relaxed: the perfect cell's and the defect's at charges of +1 and 0, and also as the trapped electron distorts it. The elements' energies are our DFT code's too, as the chemical potentials are. The structures, the spins, the orbitals that decide which states count and the relaxation that follows a capture are VASP's. So are r²SCAN's own gap and band edges above, and the energy by which the perfect crystal traps a carrier, which therefore compares only roughly with the energies here.", "At the level (+1/0) the electron is localised on a single W (one with 1 Cl and 5 O neighbours). Its energy is taken from the orbital that it fills, in the distorted cell with that orbital empty, since r²SCAN would spread it out, and moves with the conduction-band bottom from r²SCAN to HSE06. It isn't known whether the defect can turn negative, since no starting structure put a second electron into the first one's distortion.", "At a charge of +1, it has 1 W at 2.64 Å, 4 Sr at 2.73 to 3.49 Å and 5 O at 2.91 to 3.19 Å, where O had 1 W at 1.94 Å, 3 Sr at 2.46 to 2.59 Å and 4 O at 2.68 to 2.81 Å, and lies 0.6 Å off the site. At a charge of 0 the defect has the localised electron. 72% of its orbital is on one W, with 23% in all on three O nearby. The W's 5 bonds to O, of 1.81 to 1.91 Å, lengthen by between 0.01 and 0.12 Å, and its bond to Cl, of 2.64 Å, shortens by 0.05 Å.", "At a charge of 0 the defect can capture a hole from the valence-band top, which frees 3.66 eV. The atoms then move, by 2.4 amu^½ Å in mass-weighted distance, and give 1.05 eV to phonons, so the emission peaks at 2.61 eV. Of that relaxation, 0.36 eV is the correction for the cell's size, mostly for the ions' polarisation beyond it. The motion and its forces are only those within the cell. By the forces that set off that motion, the phonons' mean energy is 73 meV, and so the Huang–Rhys factor is 14. That makes the band 0.65 eV wide at half its height in the cold, and 0.69 eV at 300 K. The two states' parabolas cross 1.6 eV up, which is the classical barrier to capture without light. Any error in HSE06's gap passes into these energies. Stiff modes rule the phonons' mean energy, so the Huang–Rhys factor is a lower bound. The hole is taken from its band's edge, though by this method it first traps itself in this crystal, by 0.86 eV, which would lower the zero-phonon line by as much. In our tests in GaN, this method's emission peaks were 0.15 to 0.9 eV too low.", "At a charge of −1 the extra electrons spread widely from each of the search's usual starting structures that settled in PBEsol, whose conduction band lies too low. So three distorted starting structures were relaxed again at a k-point where that band lies 0.14 eV higher. None gave a settled structure with those electrons localised in the gap. A DX centre isn't ruled out.", "By this method an electron also traps itself in the perfect crystal, by 0.57 eV, so no more than the rest of its depth binds it to the defect.", "Cl₂ and O₂ are taken as no richer than at 1000 K and 1 bar, and all else is at 0 K. With the Fermi level less than 2.23 eV above the valence-band top its energy is below zero, so it would form until it had pushed the Fermi level back. The supercell's shape and volume were held, and the strain around this Cl reaches its images, so the formation energies may be too high or too low.", "The remaining notes are on the crystal's structure and ground state.", "The crystal lies 22 meV per atom above another structure of this formula, one from the Materials Project in space group P1."]}, "run_times": {"this_property": ["Our DFT code, r²SCAN single point (20 atoms, 32 k-points): 9 s on 4 vCPUs (Intel Xeon).", "Our DFT code, HSE06 single point with band energies (20 atoms, 3×3×3 k-mesh, bands at 1 k-point): 35 s on 16 vCPUs (AMD EPYC).", "Our DFT code, r²SCAN single point with band energies (20 atoms, 54 k-points, bands at 4 k-points): 16 s on 4 vCPUs (Intel Xeon).", "Our DFT code, r²SCAN DFPT Γ-point phonons, permittivity and Born charges with their ground state (20 atoms, 32 k-points, further k-points of its own for the field's response): 34 s on 16 vCPUs (AMD EPYC).", "pydefect, finite-size charge corrections, 13 runs: 2 to 4 s each on 4 vCPUs, summing to 30 s.", "Our DFT code, r²SCAN single point, 4 runs (60 atoms, 1 k-point): from 16 s to 62 s (spin-polarised) on 4 vCPUs (Intel Xeon), summing to 2.3 min.", "Our DFT code, r²SCAN single point with band energies (20 atoms, 54 k-points, bands at 13 k-points): 30 s on 4 vCPUs (Intel Xeon).", "Its runs, timed or not, include those on the perfect crystal, and any on an element, but not those behind its hull of competing phases."]}}